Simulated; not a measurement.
{"formula": "Sr2SbI", "space_group": "R-3m", "property": "refractive index and optical absorption", "method": {"name": "r²SCAN+rVV10 by independent particles, moved to HSE06's gap, without excitons, local fields, phonons or spin–orbit coupling", "program": "dft", "known_error": "In our tests on 54 crystals with direct gaps over 1.2 eV, it missed the refractive index measured below the gap by 3% on average, while Abbe numbers were about a quarter too high, and absorption near the edge was often only half the measured."}, "notes": ["If p, d or f levels of Sb and I form a band edge, spin–orbit coupling mixes them, which can brighten a weak or forbidden transition, though not one that parity forbids, and can shrink the spread between polarisations.", "The onsets share the error of HSE06's gap. In our tests on 150 semiconductors to which it gave 1 to 4 eV, HSE06 missed the measured gap by 0.3 eV on average, and was up to about 1 eV too narrow in ionic ones.", "Coordinates of k are in the reciprocal axes of the conventional cell.", "The remaining notes are on the crystal's structure and ground state.", "The gap in r²SCAN+rVV10 is typically 20 to 30% too narrow, by our tests.", "With spin–orbit coupling a gap in r²SCAN+rVV10 is usually too narrow, so it needn't be nearer the real one than the gap without."], "caution": "Some of these results are doubtful; see the notes after them.", "structure": {"cell": {"a": 4.83, "c": 23.334}, "sites": [["Sr", "6c", 0, 0, 0.2624], ["Sb", "3a", 0, 0, 0], ["I", "3b", 0, 0, 0.5]], "relaxed_in": "r²SCAN+rVV10", "starting_structure": "a calculated one, made by putting other elements into a structure from the Materials Project or the Crystallography Open Database and relaxing it with the learned potential PET-OMat"}, "values": {"refractive_index_at_long_wavelengths": 2.44, "electronic_permittivity": 5.94, "refractive_index_at_589_nm": 2.97, "refractive_index_at_589_nm_by_polarisation": {"across c": 3.05, "along c": 2.79}, "birefringence_at_long_wavelengths": 0.033, "birefringence_at_589_nm": 0.263, "abbe_number": null, "onset_of_direct_absorption_at_1_per_μm_eV": 2.02, "onset_above_band_gap_eV": 0.3, "onset_of_direct_absorption_at_10_per_μm_eV": 2.34, "direct_absorption_at_589_nm_per_μm": 3.6, "efficiency_of_an_ideal_solar_cell_0.5_μm_thick_by_direct_absorption_percent": 18.2}, "ground_state": {"method": "r²SCAN+rVV10", "program": "dft", "energy_above_hull_meV_per_atom": 9, "magnetic_order": "none"}, "notes_on_the_results": {"notes": ["Every transition is moved up by 0.37 eV, which makes the least direct gap 2.01 eV, as in HSE06. The band gap in HSE06 is 1.72 eV, and without phonons nothing is absorbed between the two.", "The transition across r²SCAN+rVV10's least direct gap, at the zone-boundary point k = (0, 0.5, 1), is weak: its Kane energy 2|p|²/m is 0.88 eV, as a mean over polarisations (1.3 across c and 0.00 along c). The first transition at that point whose mean Kane energy is 1 eV or more lies 1.63 eV higher.", "Some polarisation reaches 1 per μm at 2.01 eV, and at 2.21 eV all of them do, a spread of 0.20 eV. By axis, it is first reached at 2.01 eV across c and 2.21 eV along c.", "Up to 9 eV, the mean ε₂, smoothed by 0.1 eV, has peaks of 7.2 at 3.8 eV, 6.2 at 6.1 eV, 4.7 at 7.2 eV and 5.3 at 8.5 eV.", "Light of 589 nm lies above the direct gap, so the index there is the real part of a complex one, which we haven't tested and which can change fast with the wavelength. The mean index rises by 0.1573 from 656 to 486 nm, for an Abbe number of 12.5, which doesn't count, since the crystal absorbs at or near those wavelengths.", "Sunlight (AM1.5G) offers 22.0 mA/cm² above the band gap of 1.72 eV, of which a film 500 nm thick on a mirror, with no reflection at its front, absorbs 14.0 by direct transitions. With only the radiative loss of a perfect absorber with that gap, a film's efficiency would be 18.2%.", "Spin–orbit coupling, which is left out, narrows the least direct gap by 0.15 eV, and may move the onsets by as much.", "The remaining notes are on the crystal's structure and ground state.", "The crystal lies 9 meV per atom above another structure of this formula, one from OQMD in space group C2/c."]}, "run_times": {"this_property": ["HSE06 single point with band energies (4 atoms, 108 k-points, bands at 2 k-points): 23 s on 16 vCPUs (Intel Xeon).", "r²SCAN+rVV10 single point with independent-particle optics (4 atoms, 108 k-points, 63 bands, k·p interpolation between the k-points): 55 s on 4 vCPUs (Intel Xeon).", "r²SCAN+rVV10 single point with independent-particle optics (4 atoms, 108 k-points, 1 k-point for the optics, 20 empty bands): 14 s on 4 vCPUs (Intel Xeon).", "Together these used 11 vCPU-minutes."]}}